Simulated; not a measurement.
{"step": "CH3NC(CH2)NCH2* → CH3NCCH2* + CH2N*", "face": "NiSi₂(111)", "about": "Part of a network of reactions for the thermal atomic layer deposition of NiSi2 on itself. The slab was cut from the crystal at rev-vdW-DF2's lattice (a = 5.437 Å), and is 10.9 Å thick, with its lowest 50% of atoms held and Si outermost. In rev-vdW-DF2 it had the lowest surface energy of 18 endings of 9 low-index faces that aren't polar, each in its smallest cell, at chemical potentials midway between those of the film's equilibria with its two neighbouring solids. In rev-vdW-DF2's tests of this slab with Cl, CO and an adatom, a finer k-mesh than the energies' moved an energy of adsorption by up to 0.02 eV (2.5%), a wider cell (where the site was the same) by 0.009 eV (1.1%), and more held layers by 0.01 eV (1.2%), where the percentages are of those energies' mean size.", "method": "Plane-wave PAW DFT in our DFT code. rev-vdW-DF2 made the structures and vibrations, from starts that learned potentials proposed, and r²SCAN+rVV10, optB88-vdW and RPBE are single points on those structures. optB88-vdW is close kin to rev-vdW-DF2, so their agreement shows little, and RPBE has no dispersion, so it binds large fragments too weakly. A star marks what is adsorbed. Each fragment is alone in its cell on a clean face, where a film that grows is crowded and rough. Energies are electronic, with no zero-point energy unless they say so. The slab is Ni36Si72, with its lowest 54 atoms held, in a cell of 1.15 nm² by 27.5 Å, with a dipole correction. Its k-mesh is 2×2 shifted for structures and 3×3 shifted for energies, which are extrapolated from a Gaussian smearing of 0.2 eV. Each energy had a search for lower electronic states. rev-vdW-DF2's also tested for a magnet, and the other methods have spin only where it found one. Wavenumbers are with the slab held still, so by the reduced mass the stretch of a bond to one of its atoms is too low, by up to about half where that atom is much the lighter. Reactants and products are each at their lowest found, and apart, from runs that aren't among those timed here. Atoms count as bonded within 1.22 times the sum of their covalent radii plus 0.1 Å, and hollows of different stacking aren't told apart.", "search": "The learned potential PET-MAD began 18 scans and 40 guesses with the bonds half made, and refined the lowest, which it also tried at 24 other places. Another learned potential climbed from 32 copies of the lowest tops. DFT tried 2 of the lowest paths, and a lower one may exist. Moves between sites and conformers are taken to be faster than the step. One calculator jumped between all these structures, which is the likely cause of any warning on its trajectory's energy.", "known_errors": ["Against 15 barriers of small molecules on Ru, Rh, Ir and NiAl, derived from measurements (three are those of functionals that match molecular beams, one of them RPBE), the mean absolute error was 0.41 eV (46% of the mean size) in rev-vdW-DF2, 0.50 (55%) in r²SCAN+rVV10, 0.35 (39%) in optB88-vdW and 0.16 (18%) in RPBE. On average rev-vdW-DF2 put the 7 from the gas 0.56 eV (77%) too low, the 5 splittings on the surface 0.29 eV (31%) too low and the 3 recombinations 0.28 eV (22%) too high. In rev-vdW-DF2, 29 differences between them of over 0.2 eV (0.87 on average) were 58% off, and 86% had the right sign. So rev-vdW-DF2 missed our pass mark (0.2 eV and 25%, with differences under 50% off and 85% right in sign). RPBE met it. Trends between faces are barely tested. No measured case had a halogen, a precursor or a large ligand, or was on Mo or a silicide.", "A random 162 steps were searched again on PET-MAD alone, about three times as hard and from another seed. In rev-vdW-DF2 its top was over 0.1 eV lower (about 14% of a typical barrier) in 24, and that much higher in 11. Only 10 of the lower ones were converged saddles that lead to the products, and those were at most 0.5 eV lower.", "As a test of the program alone, VASP made r²SCAN+rVV10 single points on the same structures for 1099 steps of smaller fragments without spin. Its barriers differed from our DFT code's by a mean 0.004 eV (0.6% of their mean size), and by at most 0.03."], "outcome": "The top is a saddle that was converged on DFT's forces, with a negative curvature along its mode. DFT relaxations from its two sides gave the structures before and after it. Those could stop at 0.05 eV/Å, so either may be a shelf and no true minimum.", "top_above_the_reactants_eV": {"rev-vdW-DF2": 0.95, "r²SCAN+rVV10": 0.99, "optB88-vdW": 0.99, "RPBE": 0.93, "range": "0.06 eV, 6% of their mean size (0.04 eV without RPBE)"}, "reaction_energy_eV": {"rev-vdW-DF2": 0.39, "r²SCAN+rVV10": 0.45, "optB88-vdW": 0.37, "RPBE": 0.18, "range": "0.27 eV, 78% of their mean size (0.08 eV without RPBE)", "signs": "agree"}, "rates": {"about": "By transition-state theory, at kT/h over the highest in free energy of the top and the two sides, with no tunnelling, diffusion or count of equivalent paths. Where two fragments meet, a constant is per site, and is to be multiplied by both coverages. The adsorbate's atoms vibrate harmonically on a rigid slab, with imaginary modes and those under 50 cm⁻¹ raised to that, which understates the entropy of what is loosely bound.", "°C": [200, 300, 400], "forward": {"rev-vdW-DF2_zero_point_change_to_the_top_eV": -0.08, "rev-vdW-DF2_prefactor_over_the_top_at_300_°C_per_s": "8.2e+13", "log10_rate_constant_per_s": {"rev-vdW-DF2": [4.5, 6.3, 7.5], "r²SCAN+rVV10": [4.2, 6.0, 7.2], "optB88-vdW": [4.2, 6.0, 7.2], "RPBE": [4.8, 6.5, 7.7], "range": [0.6, 0.5, 0.5], "range_without_RPBE": [0.3, 0.3, 0.3]}}, "backward": {"rev-vdW-DF2_zero_point_change_to_the_top_eV": 0.02, "rev-vdW-DF2_prefactor_over_the_top_at_300_°C_per_s": "2.5e+12", "log10_rate_constant_per_s": {"rev-vdW-DF2": [6.3, 7.4, 8.1], "r²SCAN+rVV10": [6.5, 7.5, 8.3], "optB88-vdW": [5.6, 6.8, 7.6], "RPBE": [4.3, 5.7, 6.7], "range": [2.2, 1.8, 1.6], "range_without_RPBE": [0.9, 0.7, 0.7]}}}, "in_rev-vdW-DF2": {"apart": {"CH3NC(CH2)NCH2*": "C to 1 Si (×2); N to 1 Si", "CH3NCCH2*": "C to 1 Si; C to 1 Ni and 1 Si; N to 1 Si", "CH2N*": "N to 1 Si"}, "along_the_path": {"before": {"eV_against_the_top_on_the_structures_mesh": -0.24, "parting_N4–C5_Å": 1.49, "bonded": "N to 1 Si (×2); C to 1 Ni; C to 1 Si"}, "top": {"eV_against_the_top_on_the_structures_mesh": 0.0, "parting_N4–C5_Å": 1.93, "bonded": "N to 1 Si (×2); C to 1 Ni; C to 1 Si"}, "after": {"eV_against_the_top_on_the_structures_mesh": -0.4, "parting_N4–C5_Å": 2.88, "bonded": "N to 1 Si (×2); C to 1 Ni and 2 Si; C to 1 Si"}}, "at_the_top": {"bonds_to_the_slab_Å": {"N4–Si(s)": [1.81], "C5–Ni(s)": [2.02], "C6–Si(s)": [1.94], "N9–Si(s)": [1.79]}, "own_bonds_Å": {"C1–N4": 1.28, "C5–C6": 1.5, "C5–N9": 1.36, "N9–C10": 1.46}, "bader_charge_e": -1.81, "bader_charges_e": {"C1": 0.66, "N4": -1.4, "C5": 0.38, "C6": -0.58, "N9": -1.44, "C10": 0.33}, "work_function_eV": {"clean": 4.74, "with_it": 3.7}, "d_band_centre_of_the_bonded_atoms_when_clean_eV": -2.67, "largest_move_of_a_slab_atom_Å": 0.06, "wavenumbers_cm-1": "284i 49 86 109 148 174 236 260 273 337 390 450 487 540 557 679 715 874 970 1024 1053 1061 1089 1139 1149 1325 1376 1404 1407 1428 1453 1567 2924 2939 2959 2978 3015 3024 3030", "structure_Å": "C1 0.00 0.00 2.55; H2 0.54 -0.96 2.47; H3 -0.62 0.17 3.44; N4 0.05 0.89 1.64; C5 -1.44 2.03 1.24; C6 -1.08 3.39 1.76; H7 -1.75 3.80 2.54; H8 -0.04 3.47 2.09; N9 -2.60 1.41 1.58; C10 -3.28 1.47 2.87; H11 -3.43 0.46 3.27; H12 -2.68 2.05 3.58; H13 -4.27 1.95 2.76; Si(s) 0.72 0.76 -0.04; Ni(s) -1.21 1.90 -0.75; Si(s) -1.20 4.19 0.00; Si(s) -3.18 0.81 -0.01"}}, "run_times": ["a search for a fragment's poses with the learned potential PET-MAD (121 atoms): 884 s on 16 vCPUs (AMD EPYC).", "a search for a step's saddles with the learned potential PET-MAD (121 atoms): 3,228 s on 16 vCPUs (Intel Xeon).", "rev-vdW-DF2 search for a saddle and its ends in our DFT code, with the learned potential PET-MAD choosing the steps (121 atoms): 648 s on 16 vCPUs (AMD EPYC).", "rev-vdW-DF2 relaxation of a slab in our DFT code (108 atoms): 33 s on 16 vCPUs (AMD EPYC).", "rev-vdW-DF2 single point on a slab in our DFT code, with a search for lower electronic states, 3 runs (108 to 121 atoms): 26 to 797 s each on 16 vCPUs (AMD EPYC, Intel Xeon).", "r²SCAN+rVV10 single point on a slab in our DFT code, with a search for lower electronic states, 2 runs (108 to 121 atoms): 128 to 559 s each on 16 vCPUs (AMD EPYC, Intel Xeon).", "optB88-vdW single point on a slab in our DFT code, with a search for lower electronic states, 2 runs (108 to 121 atoms): 47 to 78 s each on 16 vCPUs (AMD EPYC).", "RPBE single point on a slab in our DFT code, with a search for lower electronic states, 2 runs (108 to 121 atoms): 45 to 63 s each on 16 vCPUs (AMD EPYC, Intel Xeon).", "searches for saddles and their ends with a learned potential, and not DFT (121 atoms): 33 s on one shared H100.", "rev-vdW-DF2 force constants of an adsorbate by finite differences in our DFT code, 3 runs (121 atoms): 583 to 1,253 s each on 16 vCPUs (Intel Xeon)."]}